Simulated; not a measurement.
{"material": "amorphous In₈₂Mg₁₈ oxide", "nominal_atomic_percent": {"In": 34.02, "Mg": 7.47, "O": 58.51}, "how_its_cells_were_made": "The learned potential PET-MAD-S 1.6 cooled 6 melts of about 100 atoms (starting temperature 3200 to 3500 K) at 71 to 680 K/ps, with its pressure corrected to DFT's, to 45% of their starting temperature, and then to 300 K in a few ps. VASP, in r²SCAN+rVV10 without spin, then relaxed each glass's atoms and volume at 0 K. Springs kept the hot anions from pairing. So fast a quench leaves more disorder than a real glass has, and the composition may really crystallise or unmix.", "cells": 6, "density": {"method": "The volume that VASP's r²SCAN+rVV10 gave after the learned potential's quench.", "known_error": "It was 4% from the measured density (root mean square) in 45 oxide glasses and dense films.", "g_per_cm3": 6.42}, "thermal_conductivity": {"method": "Calculated by the harmonic theory of Allen and Feldman, in r²SCAN+rVV10 without spin, by our plane-wave PAW DFT code. That relaxed each cell's atoms again at its volume, to 0.003 eV/Å, and found its force constants by perturbation theory, at 500 eV and Γ. They were interpolated to 4×4×4 wavevectors, with the long-ranged forces of the Born charges. A mode's diffusivity sums its couplings to the others by the heat flux, and we gave that sum's delta function a Gaussian's standard deviation of 1 to 1.1 meV, which is four spacings of the lower half of the modes. The modes have Bose–Einstein statistics, and the structure is frozen at every temperature. Anharmonicity, the long free paths of sound waves, any electrons' heat and a film's interfaces are left out.", "known_error": "It usually reads low, and it failed its check on films. For about 55 bulk oxide glasses at room temperature, it gave a median 0.8 of the measured value, and 0.65 to 1.1 for eight in ten. About a quarter of those were measured as diffusivities, which we multiplied by our own heat capacities. For 19 oxide and nitride films the median was 0.8 too, but that range was 0.5 to 1.6, and it predicted the changes between one laboratory's films no better than assuming none. In–Zn and In–Ga–Zn oxides read 0.45 to 0.75, and no oxide of Hf or Zr could be checked. Other temperatures are nearly unchecked, and the cold values can be much lower still, as Si₃N₄'s was at 100 K.", "numerical_tests": "In tests on three to fourteen oxide cells each, other k-points, a higher cutoff or HSE06 moved the value at 300 K by under 2%. Twice the atoms moved Al₂O₃'s by 2%, and SiO₂'s by −1 ± 8%. VASP's force constants, with our own sum, agreed within 3% in two cells.", "cautions": ["Some of these results are doubtful; see the notes after them."], "at_300_k_w_per_m_k": 0.792, "its_standard_error_over_the_cells": 0.009, "by_cell_at_300_k_w_per_m_k": {"1": 0.769, "2": 0.802, "3": 0.785, "4": 0.788, "5": 0.776, "6": 0.831}, "thermal_diffusivity_at_300_k_mm2_per_s": 0.313, "by_temperature_w_per_m_k": {"100 K": 0.436, "150 K": 0.577, "200 K": 0.677, "250 K": 0.745, "300 K": 0.792, "400 K": 0.847, "500 K": 0.877, "600 K": 0.894}, "notes_on_the_results": {"cautions": ["In cells 4 and 6, the Bragg reflections are near or over our limit for a glass, so there may be some crystalline order.", "In cells 2 and 3, some interpolated modes away from Γ are imaginary, and are left out."]}}, "minimum_thermal_conductivity": {"method": "Cahill and Pohl's formula, for comparison, with the speeds of sound from Voigt's averages of VASP's r²SCAN+rVV10 elastic constants. For those a learned potential proposed how the ions follow a strain.", "known_error": "For about 75 oxides and nitrides, the value at 300 K was a median 1.0 times the measured one, and 0.7 to 1.6 for eight in ten. Such cells' Young's moduli average about a fifth under the measured ones, so the speeds are probably a tenth low.", "longitudinal_and_transverse_speeds_km_per_s": [5.11, 2.56], "at_300_k_w_per_m_k": 0.92, "at_high_temperature_w_per_m_k": 1.0}, "thermodynamics": {"method": "Our harmonic sums over the same r²SCAN+rVV10 modes of our DFT code, at constant volume.", "known_error": "They weren't checked against measurements. They leave out anharmonicity, expansion, the glass transition and the configurational entropy.", "heat_capacity_j_per_g_k": {"100 K": 0.171, "150 K": 0.254, "200 K": 0.317, "250 K": 0.362, "300 K": 0.393, "400 K": 0.432, "500 K": 0.453, "600 K": 0.465}, "vibrational_entropy_at_300_k_j_per_k_and_mole_of_atoms": 21.7, "zero_point_energy_mev_per_atom": 61.2}, "vibrations": {"method": "Our sums over the same harmonic r²SCAN+rVV10 modes and Allen–Feldman diffusivities of our DFT code, with the cells pooled. A participation ratio is 1 where all atoms share a mode's energy equally.", "known_error": "They weren't checked against measurements. In four cells of various glasses, VASP's wavenumbers agreed within about 5 cm⁻¹ (root mean square). So small a cell describes the lowest band poorly, and overstates a localised mode's participation ratio.", "columns": ["per cent of the modes", "their mean diffusivity in mm²/s", "per cent of the conductivity at 300 K", "their mean participation ratio at Γ", "per cent of the infrared intensity at Γ, by the Born charges of every cell"], "by_wavenumber_per_cm": {"0 to 50": [1.7, 0.929, 6.4, 0.15, 0.2], "50 to 100": [9.1, 0.487, 17.7, 0.26, 1.4], "100 to 150": [11.7, 0.418, 19.2, 0.28, 2.3], "150 to 200": [9.4, 0.354, 12.7, 0.33, 3.9], "200 to 250": [7.6, 0.24, 6.7, 0.35, 6.4], "250 to 300": [7.4, 0.195, 5.0, 0.29, 10.8], "300 to 350": [8.2, 0.222, 6.0, 0.3, 13.0], "350 to 400": [7.8, 0.251, 6.1, 0.32, 13.6], "400 to 450": [7.7, 0.272, 6.1, 0.31, 17.6], "450 to 500": [7.3, 0.27, 5.2, 0.3, 12.7], "500 to 550": [6.9, 0.23, 3.8, 0.26, 7.4], "550 to 600": [6.6, 0.211, 3.1, 0.24, 5.0], "600 to 650": [5.1, 0.158, 1.6, 0.17, 3.3], "650 to 700": [2.8, 0.077, 0.4, 0.07, 1.8], "700 to 750": [0.7, 0.032, 0.0, 0.04, 0.5]}}, "dielectric_response": {"method": "Perturbation theory in r²SCAN+rVV10 by our DFT code, on a shifted 2×2×2 mesh, with the ions' part from the harmonic modes at Γ. One soft mode can dominate that part in a cell, so these are medians over every cell.", "known_error": "These weren't themselves checked against measurements. In 356 oxide cells both constants were a median 2% above those of a method in VASP, whose static constant erred by about 25% against measured oxides. That one was 1.6 to 1.8 times too high for five of nine films with much La or Zr, and only 0.4 to 0.6 of the four highest measured constants, those of Nb₂O₅, SrTa₂O₆, LaLuO₃ and a bismuth borate.", "electronic_dielectric_constant": 4.33, "static_dielectric_constant": 15.4, "mean_born_charges_e": {"In": 3.21, "Mg": 2.09, "O": -2.13}}, "notes_on_the_results": {"remarks": ["3 of the 6 melts showed Bragg peaks at first, and ended amorphous only when cooled again, faster."]}, "run_times": ["r²SCAN+rVV10 relaxation, perturbation theory with a field and Allen–Feldman sums in our DFT code, 6 runs (99 to 101 atoms): 566 to 739 s each on 16 vCPUs (AMD EPYC)."]}